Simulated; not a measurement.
{"formula": "CsLiSO4", "space_group": "Pnma", "property": "the elastic constants, and the bulk, shear and Young's moduli", "method": {"name": "small strains, starting from the crystal as relaxed in PBE+D3", "program": "our DFT code", "run_in": "PBE+D3", "as_run": ["Our DFT code strained the relaxed crystal, in PBE+D3."], "in_general": "The cell is strained slightly along each independent direction, its atoms are relaxed, and the elastic constants are read from the stresses, in the ground state's own method and magnetic order. The moduli are Hill's means for a dense polycrystal at 0 K. They say how a perfect crystal gives at first, and nothing of when it yields or breaks. Our DFT code, VASP or ABINIT gives the forces and stresses, and our own scripts fit the constants to them. Outside our DFT code they also relax the atoms, and they correct VASP's stress for its cutoff."}, "notes": ["Our DFT code strained the relaxed crystal, in PBE+D3."], "caution": "Some of these results are doubtful; see the notes after them.", "values": {"bulk_modulus_in_GPa": null, "shear_modulus_in_GPa": null, "Young's_modulus_in_GPa": null}, "structure": {"cell": {"a": 8.691, "b": 5.466, "c": 9.608}, "sites": [["Cs", "4c", 0.0032, 0.25, 0.2154], ["Li", "4c", 0.3218, 0.25, 0.9177], ["S", "4c", 0.2111, 0.25, 0.5796], ["O", "4c", 0.0403, 0.25, 0.5781], ["O", "4c", 0.2679, 0.25, 0.7258], ["O", "8d", 0.2288, 0.5276, 0.0065]], "relaxed_in": "PBE+D3", "starting_structure": "a measured one from the Crystallography Open Database"}, "notes_on_the_results": {"notes": ["Stiffness: a strain of about 1% moves atoms by up to 0.35 Å, too far for the stresses to be taken as linear in it, so there are no reliable elastic constants. The crystal is very soft along that motion, or unstable. Atoms of the site O2 move furthest, one of them roughly along b, under the strain ε₁ = +1%, ε₄ = +1.5% (x along a and y in the plane of a and b).", "A linear fit to the stresses all the same gives, in GPa, C₁₁ = 30.1, C₁₂ = 16.7, C₁₃ = 20.0, C₂₂ = 64.2, C₂₃ = 30.8, C₃₃ = 67.5, C₄₄ = 7.9, C₅₅ = 11.9, C₆₆ = 10.5 (atoms relaxed under strains of about 1%, x along a and y in the plane of a and b). Hill's mean of those gives a bulk modulus of 29.8 GPa and a shear modulus of 11.7 GPa. These numbers may be far off, and don't count as results."]}, "run_times": {"this_calculation": ["Our DFT code, PBE+D3 relaxation in a fixed cell for the elastic constants, 6 runs (28 atoms, 54 k-points): from 45 s (6 steps) to 3.9 min (19 steps) on 16 vCPUs (Intel Xeon), summing to 12 min."]}}